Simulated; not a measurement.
{"formula": "ScMg2In", "space_group": "P4/mmm", "property": "magnetic ground state among collinear orders", "method": {"name": "r²SCAN", "program": "dft", "known_error": "On metals with no moment on V to Ni or in an f shell in our tests, it told rightly whether a magnet has a net moment or is an antiferromagnet in 4 of 7, gave moments to 7 of 18 that have no magnetic order, and made weak magnets' moments several times too large. Its competing phases and elements may have used one too. Put on one zero, their energies agreed within 0.13 meV per atom in nine of ten, but about one magnetic run in fifty ended in another state."}, "structure": {"cell": {"a": 4.368, "c": 4.607}, "sites": [["Sc", "1a", 0, 0, 0], ["Mg", "2e", 0, 0.5, 0.5], ["In", "1c", 0.5, 0.5, 0]], "relaxed_in": "r²SCAN", "starting_structure": "a calculated one from the Alexandria database"}, "values": {"magnetic_order": "none", "kind_of_order_is_decided_in_this_method": true, "net_moment_μB_per_formula_unit": 0.0}, "ground_state": {"method": "r²SCAN", "program": "dft", "energy_above_hull_meV_per_atom": 0}, "notes_on_the_results": {"notes": ["The crystal's relaxation began in space group Pmmm with 4 atoms in the primitive cell, and ended within 0.03 Å of the higher symmetry of space group P4/mmm.", "No lower state came from starting with parallel or opposed spins."]}}